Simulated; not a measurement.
{"formula": "BaGa2AlGe", "space_group": "Imm2", "property": "orbital make-up of the electronic states", "method": {"name": "r²SCAN, with Löwdin's projections of the states", "program": "our DFT code", "known_error": "In our tests on 61 crystals, our DFT code and VASP agreed within 0.05 eV on a centre and 1 point on a share nine times in ten, but another choice of orbitals often changes a share by 10 to 60% of itself, and typically moves a centre by 0.1 eV, or by 0.3 for an early metal's d and 0.7 for a metal's p."}, "notes": ["Our DFT code projects the states on free atoms' orbitals, made orthogonal by Löwdin's method, and our own script averages over energy, so counts and shares are approximate.", "A shell's centre is the mean energy of the middle 80% of its filled states, over all its element's atoms, and its marks are the means around their 10% and 90% points. Its count includes its share of the bonds, so a formally empty shell has one too.", "Energies are from the Fermi level, and states are counted down to −17 eV. A shell may have gaps between its marks, so its centre is a mean and needn't be a level. Weight in a distant band can pull a mark far out, and the centre too.", "Densities of states are of both spins, and are converged to about 5%, except beside narrow peaks and in dips. Those at the Fermi level are averaged over about 0.1 eV, so beside a steep edge they take in its tail.", "The rest of the states lies in shells that aren't named, such as most elements' outer s, or in no orbital, as between the atoms. Most metals' empty p shells aren't projected on, so their neighbours' counts and shares take in part of that weight.", "The empty d shell of Ba is projected on for the shares, and not for the counts.", "The d shell of Ba is wide enough to take in part of the neighbours' states, so its weight at the Fermi level can be too high.", "These states are calculated without spin–orbit coupling, which would split Ba 5p."], "values": {"filled_shells": {"Ba 5p": {"electrons_per_atom": 5.9, "centre_eV": -14.15, "lower_mark_eV": -14.3, "upper_mark_eV": -12.9}, "Ga 4s": {"electrons_per_atom": 1.2, "centre_eV": -6.66, "lower_mark_eV": -10.0, "upper_mark_eV": -2.2}, "Ga 4p": {"electrons_per_atom": 2.3, "centre_eV": -3.65, "lower_mark_eV": -9.5, "upper_mark_eV": -1.0}, "Al 3p": {"electrons_per_atom": 2.0, "centre_eV": -4.14, "lower_mark_eV": -10.5, "upper_mark_eV": -1.1}, "Ge 4s": {"electrons_per_atom": 1.4, "centre_eV": -9.01, "lower_mark_eV": -10.7, "upper_mark_eV": -4.1}, "Ge 4p": {"electrons_per_atom": 3.1, "centre_eV": -3.45, "lower_mark_eV": -7.1, "upper_mark_eV": -1.3}}, "states_at_the_fermi_level_per_eV_per_atom": 0.26, "mean_states_per_eV_per_atom_in_ranges_from_the_fermi_level": {"−1.5 to 0 eV": 0.25, "−0.3 to 0 eV": 0.22, "0 to 0.3 eV": 0.4, "0 to 1.5 eV": 0.46}, "shares_at_the_fermi_level_percent": {"Ga 4p": 26, "Ba 5d": 22, "Al 3p": 14, "Ge 4p": 12, "Ga 4s": 10, "Ge 4s": 5, "the rest": 11}, "states_at_the_fermi_level_per_eV_per_atom_of_its_element": {"Ba 5d": 0.28, "Ga 4s": 0.067, "Ga 4p": 0.17, "Al 3p": 0.18, "Ge 4s": 0.067, "Ge 4p": 0.15}}, "structure": {"cell": {"a": 4.572, "b": 4.726, "c": 10.524}, "sites": [["Ba", "2a", 0, 0, 0], ["Ga", "2a", 0, 0, 0.3694], ["Ga", "2b", 0, 0.5, 0.7467], ["Al", "2b", 0, 0.5, 0.249], ["Ge", "2a", 0, 0, 0.6206]], "relaxed_in": "r²SCAN", "starting_structure": "a calculated one from the Alexandria database"}, "ground_state": {"method": "r²SCAN", "program": "our DFT code", "energy_above_hull_meV_per_atom": 84, "magnetic_order": "none"}, "notes_on_the_results": {"notes": ["Within 1.5 eV of the Fermi level the density of states, per eV and atom and averaged over about 0.1 eV, is highest (0.55) at +0.55 eV. Within 1.5 eV of the Fermi level it is lowest (0.20) at −1.15 eV."]}, "run_times": {"this_property": ["Our DFT code, r²SCAN single point with density of states, 2 runs (5 atoms, 9×9×9 k-mesh, 16×16×16 k-mesh for the density of states): 26 to 27 s each on 16 vCPUs (AMD EPYC).", "Of these, the runs added for the analysis of the shells (methods run: r²SCAN) used 6.9 vCPU-minutes.", "Of these, the runs added for the analysis of the Fermi level (methods run: r²SCAN) used 7.2 vCPU-minutes.", "A calculation may also rest on runs that weren't added for it."]}}